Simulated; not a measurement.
{"molecule": "W(PF3)3", "what": "How tris(trifluorophosphine)tungsten ionises, takes up an electron and breaks into ions, in the gas", "formula": "F9P3W", "ligands": {"PF3": "trifluorophosphine"}, "about": "Each species is calculated as one molecule in vacuum, in its lowest form found. Molecules are chosen to fill series, and some have never been made.", "series": ["The ions of M(PF3)3, in the gas", "The ions of W(PF3)ₙ, in the gas", "Ions by the loss of PF3 from M(PF3)3, in the gas", "Ions by the loss of PF3 from W(PF3)ₙ, in the gas"], "method": {"program": "PySCF 2.15.1, with density fitting. Our own code converges most of its orbitals, by direct minimisation, moves the atoms, and does some of its sums in a faster order.", "structures": "Relaxed in ωB97X-D3(BJ) and def2-TZVP (def2-SVP on C and H past 12 atoms), with core potentials beyond Kr, and with diffuse s and p functions for an anion. Differences of its forces gave the harmonic vibrations. Hirshfeld's charges and spins rest on spherical, spin-restricted Hartree–Fock atoms in their ground configurations, with fractional fillings.", "search": "A neutral's shapes, conformers and spins were searched with the learned potential OrbMol-v2, and then with DFT. Each ion was relaxed in its likely spins, first in def2-SVP, from the neutral's structure, from forms that the potential proposed and, with up to 8 atoms, from stretched and bent ones. It's the lowest form that any start reached, even if its bonds changed. Other isomers weren't searched for, and may lie lower.", "energies": "Differences of single points on those structures, with all electrons and scalar relativity (X2C), in x2c-TZVPPall with diffuse s, p and d functions (on H, x2c-TZVPall with a diffuse s). Each electronic state is the lowest found in ωB97X-D3(BJ), and the other methods start from it. Open shells are unrestricted, and so is a singlet where that was found to lower it. The main method is ωB97M-V, whose VV10 term is added after convergence, and B2GP-PLYP is a double hybrid. Each species has the spin that is lowest in ωB97M-V, unless all three other functionals put another lower. PBE0, and r²SCAN more so, tend to spread a hole or an extra electron too widely, which makes such ions too stable. An anion counts only if it holds its electron, in ωB97M-V and at its own structure, since the energy of one that doesn't depends on the basis.", "shared_terms": "Every method's value includes the same spin–orbit shift, from two-component X2C with Boettger's screening, in a split-valence basis, with 30% exact and 70% non-collinear Slater exchange, whose spin part is scaled where a transition metal's spin would otherwise change. In tests that scaling itself lowered a state by up to 0.14 eV (2% of an ionisation energy), and which states had it isn't recorded. The shift can also miss much of a degenerate level's lowering, which matters most in small radicals of heavy metals. Adiabatic values and thresholds are for 0 K, with the same unscaled zero-point energies. Vertical ones have none. An affinity is positive where the anion lies below the neutral.", "neutrals_whose_search_was_refined_in_PBE0-D3(BJ)_in_dft": ["W(PF3)3", "W(PF3)2", "PF3"]}, "checks_against_measurements": ["On 24 measured vertical ionisation energies of transition metals' compounds (d⁰ and d¹⁰ halides and oxides, metallocenes and two carbonyls), ωB97M-V is off by a mean of 0.22 eV (2.3%), which passes the limit of 5% that was set beforehand, as do its trends. It had no case like this one, so this counts as unchecked.", "On 23 measured adiabatic ionisation energies of transition metals' compounds (small oxides, carbonyls, Cp compounds and three monofluorides), ωB97M-V is off by a mean of 0.22 eV (2.9%), which passes the limit of 5% that was set beforehand, as do its trends. It had no case like this one, so this counts as unchecked.", "On 36 measured adiabatic electron affinities of transition metals' compounds (mostly oxides and carbonyls, with only two halides), ωB97M-V is off by a mean of 0.20 eV (9.8%), which passes the limit of 12% that was set beforehand, as do its trends. It had no case like this one, so this counts as unchecked.", "On 14 measured vertical detachment energies (two thirds of them of metal halides' closed-shell anions), ωB97M-V is off by a mean of 0.13 eV (2.7%), but that is too few to judge. It gave no value for 1 more. Its mean signed error is -2.0%, and its largest is 0.22 eV. Its differences between related molecules are 17% off, and 5 of the 5 that are clearly not zero have the right sign. The other methods' mean errors are PBE0-D3(BJ) 11.1% on 14, r²SCAN-D4 15.0% on 14, B2GP-PLYP-D3(BJ) 5.4% on 14, CCSD(T) 1.2% on 14.", "On 16 measured thresholds of dissociative ionisation (of halomethanes, three hydrides and three carbonyls), ωB97M-V is off by a mean of 0.25 eV (2.1%), which passes the limit of 3% that was set beforehand, as do its trends. It had no case like this one, so this counts as unchecked.", "Vertical affinities and the other thresholds have no check of their own."], "check_of_the_search": "120 of these molecules, of up to 25 atoms, were drawn at random and calculated again from other starts, with twice the search. Of 63 main-group ones, 59 kept their ionisation energies and adiabatic affinity within 0.05 eV (about 0.5% of an ionisation energy), and in 1 a value changed by over 0.2 eV or only one search found the ion. Of 57 with a transition metal, 54 kept their ionisation energies and adiabatic affinity within 0.05 eV (about 0.5% of an ionisation energy), and in none a value changed by over 0.2 eV or only one search found the ion.", "check_in_a_second_code": "Psi4 1.11 repeated ωB97M-V's single points for 56 small molecules drawn at random, from its own first guess and with no search for the electronic state. Of 99 adiabatic ionisation energies and affinities, 88 agree within 0.02 eV (about 0.2% of an ionisation energy, or 1% of an affinity), and 9 differ by over 0.1 eV. In 8 of those Psi4's total energies are the higher, as they would be if it stopped in a higher state. The median difference is 0.3 meV. ", "doubts": ["Some of these results are doubtful; see the notes after them."], "ionisation": {"vertical_ionisation_energy": {"eV": {"ωB97M-V": 8.54, "PBE0-D3(BJ)": 8.66, "r²SCAN-D4": 8.57, "B2GP-PLYP-D3(BJ)": 8.87}, "agreement": "They agree on its sign, and span 0.33 eV (4% of ωB97M-V's).", "of_which_eV": {"spin–orbit": -0.13}}, "adiabatic_ionisation_energy": {"eV": {"ωB97M-V": 7.97, "PBE0-D3(BJ)": 8.13, "r²SCAN-D4": 8.12, "B2GP-PLYP-D3(BJ)": 8.31}, "agreement": "They agree on its sign, and span 0.34 eV (4% of ωB97M-V's).", "of_which_eV": {"zero-point": 0.01, "spin–orbit": -0.03}}, "the_ion's_relaxation_from_the_neutral's_structure_in_ωB97M-V_eV": -0.68, "the_orbital_that_is_emptied_in_ωB97M-V": {"percent_on": {"W 5d": 75, "P 3p": 11, "F 2p": 8, "beyond the free atoms' filled and partly filled shells": 4}, "rms_radius_Å": 1.6, "without_that_electron_it_is_a": "doublet"}}, "attachment": {"vertical_electron_affinity": {"eV": {"ωB97M-V": 2.0, "PBE0-D3(BJ)": 2.1, "r²SCAN-D4": 2.1, "B2GP-PLYP-D3(BJ)": 2.11}, "agreement": "They agree on its sign, and span 0.11 eV (5% of ωB97M-V's).", "of_which_eV": {"spin–orbit": 0.06}}, "adiabatic_electron_affinity": {"eV": {"ωB97M-V": 2.2, "PBE0-D3(BJ)": 2.28, "r²SCAN-D4": 2.32, "B2GP-PLYP-D3(BJ)": 2.3}, "agreement": "They agree on its sign, and span 0.12 eV (5% of ωB97M-V's).", "of_which_eV": {"zero-point": 0.04, "spin–orbit": 0.06}}, "anion's_vertical_detachment_energy": {"eV": {"ωB97M-V": 2.36, "PBE0-D3(BJ)": 2.46, "r²SCAN-D4": 2.46, "B2GP-PLYP-D3(BJ)": 2.47}, "agreement": "They agree on its sign, and span 0.11 eV (5% of ωB97M-V's).", "of_which_eV": {"spin–orbit": 0.06}}, "the_ion's_relaxation_from_the_neutral's_structure_in_ωB97M-V_eV": -0.16, "the_extra_electron's_orbital_in_the_relaxed_anion_in_ωB97M-V": {"percent_on": {"W 6s": 48, "W 5d": 14, "P 3s": 9, "P 3p": 9, "beyond the free atoms' filled and partly filled shells": 17}, "rms_radius_Å": 2.0, "without_that_electron_it_is_a": "singlet"}}, "breaking": {"a_threshold_is": "The least energy that an electron has to bring, for two parts at rest in their lowest forms. An ion can appear later than that, since no barrier or rate of breaking is calculated, and attachment happens only at the molecule's resonances, which aren't calculated either. A negative threshold means that the step gives out energy. To break a bond into neutrals or an ion pair, an electron usually has to excite the molecule first, which can take several eV more than the energy given. Only the breaks that are listed were calculated, and another, such as one within a ligand or the loss of H2 or HX, may need less.", "breaks": [{"parts": [{"species": "W(PF3)2", "name": "bis(trifluorophosphine)tungsten", "spins": {"W(PF3)2": "triplet", "W(PF3)2⁺": "quartet", "W(PF3)2⁻": "doublet"}, "in_ωB97M-V_eV": {"adiabatic ionisation energy": 7.01, "adiabatic electron affinity": 1.97}}, {"species": "PF3", "name": "phosphorus trifluoride", "spins": {"PF3": "singlet", "PF3⁺": "doublet", "PF3⁻": "doublet"}, "in_ωB97M-V_eV": {"adiabatic ionisation energy": 11.4, "adiabatic electron affinity": -0.36}}], "thresholds": [{"bond dissociation energy at 0 K": "W(PF3)3 → W(PF3)2 + PF3", "eV": {"ωB97M-V": 2.73, "PBE0-D3(BJ)": 2.99, "r²SCAN-D4": 3.0, "B2GP-PLYP-D3(BJ)": 3.19}, "agreement": "They agree on its sign, and span 0.46 eV (17% of ωB97M-V's).", "of_which_eV": {"zero-point": -0.09, "spin–orbit": 0.0}}, {"dissociative ionisation": "e⁻ + W(PF3)3 → W(PF3)2⁺ + PF3 + 2 e⁻", "eV": {"ωB97M-V": 9.73, "PBE0-D3(BJ)": 10.06, "r²SCAN-D4": 10.14, "B2GP-PLYP-D3(BJ)": 10.43}, "agreement": "They agree on its sign, and span 0.70 eV (7% of ωB97M-V's).", "of_which_eV": {"zero-point": -0.06, "spin–orbit": 0.04}, "dissociation_energy_of_W(PF3)3⁺_into_these_in_ωB97M-V_eV": 1.76}, {"dissociative ionisation": "e⁻ + W(PF3)3 → W(PF3)2 + PF3⁺ + 2 e⁻", "eV": {"ωB97M-V": 14.13, "PBE0-D3(BJ)": 14.17, "r²SCAN-D4": 14.02, "B2GP-PLYP-D3(BJ)": 14.44}, "agreement": "They agree on its sign, and span 0.42 eV (3% of ωB97M-V's).", "of_which_eV": {"zero-point": -0.06, "spin–orbit": 0.0}, "dissociation_energy_of_W(PF3)3⁺_into_these_in_ωB97M-V_eV": 6.16}, {"dissociative attachment": "e⁻ + W(PF3)3 → W(PF3)2⁻ + PF3", "eV": {"ωB97M-V": 0.76, "PBE0-D3(BJ)": 0.92, "r²SCAN-D4": 0.88, "B2GP-PLYP-D3(BJ)": 1.03}, "agreement": "They agree on its sign, and span 0.27 eV (36% of ωB97M-V's).", "of_which_eV": {"zero-point": -0.11, "spin–orbit": -0.05}, "dissociation_energy_of_W(PF3)3⁻_into_these_in_ωB97M-V_eV": 2.96}, {"dissociative attachment": "e⁻ + W(PF3)3 → W(PF3)2 + PF3⁻", "eV": {"ωB97M-V": 3.09, "PBE0-D3(BJ)": 3.19, "r²SCAN-D4": 3.17, "B2GP-PLYP-D3(BJ)": 3.53}, "agreement": "They agree on its sign, and span 0.44 eV (14% of ωB97M-V's).", "of_which_eV": {"zero-point": -0.17, "spin–orbit": 0.0}, "dissociation_energy_of_W(PF3)3⁻_into_these_in_ωB97M-V_eV": 5.29}, {"ion pair": "e⁻ + W(PF3)3 → W(PF3)2⁺ + PF3⁻ + e⁻", "eV": {"ωB97M-V": 10.1, "PBE0-D3(BJ)": 10.27, "r²SCAN-D4": 10.31, "B2GP-PLYP-D3(BJ)": 10.77}, "agreement": "They agree on its sign, and span 0.67 eV (7% of ωB97M-V's).", "of_which_eV": {"zero-point": -0.14, "spin–orbit": 0.04}}]}], "notes": ["In ωB97M-V the lowest dissociative ionisation here is e⁻ + W(PF3)3 → W(PF3)2⁺ + PF3 + 2 e⁻, at 9.73 eV. It's the lowest in the other methods too.", "In ωB97M-V the lowest dissociative attachment here is e⁻ + W(PF3)3 → W(PF3)2⁻ + PF3, at 0.76 eV. It's the lowest in the other methods too."]}, "structures": [{"species": "W(PF3)3", "spin": "singlet", "in_ωB97X-D3(BJ)": {"parts": [{"part": "W", "count": 1, "Hirshfeld_charge_e": 0.22}, {"part": "PF3", "count": 3, "distances_Å": {"W–P": 2.198}, "Hirshfeld_charge_e": -0.07}], "angles_degrees": {"P–W–P": [88]}, "zero_point_energy_eV": 0.901, "atoms_Å": "W 0.000 0.000 0.000; F -2.488 -1.462 1.532; P -2.119 -0.368 0.455; F -3.165 -0.814 -0.619; F -2.985 0.798 1.076; F -1.180 -2.174 -2.222; P -0.033 -1.832 -1.215; F -0.005 -3.234 -0.490; F 1.165 -2.112 -2.205; F -1.797 0.586 -2.735; P -0.661 1.095 -1.788; F -1.209 2.567 -1.625; F 0.390 1.415 -2.922"}}, {"species": "W(PF3)3⁺", "spin": "doublet", "⟨S²⟩_in_ωB97M-V": 0.75, "spins_relaxed": ["doublet", "quartet"], "starts_relaxed": {"by the learned potential": 36, "by DFT": 5}, "in_ωB97X-D3(BJ)": {"parts": [{"part": "W", "count": 1, "Hirshfeld_charge_e": 0.42, "Hirshfeld_spin": 0.75}, {"part": "PF3", "count": 1, "distances_Å": {"W–P": 2.261}, "Hirshfeld_charge_e": 0.16, "Hirshfeld_spin": 0.07}, {"part": "PF3", "count": 1, "distances_Å": {"W–P": 2.287}, "Hirshfeld_charge_e": 0.22, "Hirshfeld_spin": 0.1}, {"part": "PF3", "count": 1, "distances_Å": {"W–P": 2.286}, "Hirshfeld_charge_e": 0.2, "Hirshfeld_spin": 0.08}], "angles_degrees": {"P–W–P": [84, 92]}, "zero_point_energy_eV": 0.906, "atoms_Å": "W 0.000 0.000 0.000; F -2.798 -1.606 -0.680; P -1.348 -1.381 -1.179; F -1.637 -0.901 -2.624; F -0.957 -2.852 -1.445; F 0.384 -1.440 2.883; P -0.698 -1.225 1.802; F -1.191 -2.676 1.624; F -1.871 -0.648 2.622; F 3.050 -1.228 -0.001; P 1.624 -1.520 -0.530; F 1.915 -1.730 -2.030; F 1.477 -2.977 -0.045"}}, {"species": "W(PF3)3⁻", "spin": "doublet", "⟨S²⟩_in_ωB97M-V": 0.76, "spins_relaxed": ["doublet", "quartet"], "starts_relaxed": {"by the learned potential": 32, "by DFT": 6}, "in_ωB97X-D3(BJ)": {"parts": [{"part": "W", "count": 1, "Hirshfeld_charge_e": -0.27, "Hirshfeld_spin": 0.92}, {"part": "PF3", "count": 3, "distances_Å": {"W–P": 2.199}, "Hirshfeld_charge_e": -0.24, "Hirshfeld_spin": 0.03}], "angles_degrees": {"P–W–P": [86]}, "zero_point_energy_eV": 0.866, "atoms_Å": "W 0.000 0.000 0.000; F -2.595 -1.182 1.674; P -2.091 -0.032 0.679; F -3.376 -0.108 -0.248; F -2.663 1.162 1.581; F -1.936 -1.592 -2.278; P -0.605 -1.571 -1.415; F -0.764 -3.083 -0.912; F 0.343 -1.957 -2.647; F -2.002 1.308 -2.398; P -0.682 1.427 -1.528; F -0.931 2.962 -1.141; F 0.257 1.774 -2.779"}}], "notes_on_the_results": {"doubts": ["ωB97M-V lies 0.33 eV outside the other functionals' range for e⁻ + W(PF3)3 → W(PF3)2⁺ + PF3 + 2 e⁻, so the main value is unsure. In smaller compounds of transition metals where it did so, CCSD(T) usually lay towards the others.", "The sextet of W(PF3)2⁺ lies too close to its quartet to be sure of its spin."]}, "run_times": ["ωB97X-D3(BJ) relaxations of a neutral species, with its vibrations, and its single points in four functionals and with spin–orbit coupling, and its ions at that structure, its Hartree–Fock orbitals and its dipole in small fields, in PySCF (13 atoms): 1,705 s on 16 vCPUs (AMD EPYC).", "search over the ions' shapes, conformers and spins, with the learned potential OrbMol-v2, 3 runs (4 to 13 atoms): 19 to 64 s each on 4 vCPUs (AMD EPYC).", "ωB97X-D3(BJ) relaxations of a cation, with its vibrations, and its single points in four functionals and with spin–orbit coupling, in PySCF (13 atoms): 2,785 s on 16 vCPUs (AMD EPYC).", "ωB97X-D3(BJ) relaxations of an anion, with its vibrations, and its single points in four functionals and with spin–orbit coupling, in PySCF (13 atoms): 3,592 s on 16 vCPUs (AMD EPYC).", "ωB97X-D3(BJ) relaxations of a neutral species, with its vibrations, and its single points in four functionals and with spin–orbit coupling, and its ions at that structure, its Hartree–Fock orbitals and its dipole in small fields, in PySCF (9 atoms): 2,653 s on 8 vCPUs (AMD EPYC).", "ωB97X-D3(BJ) relaxations of a cation, with its vibrations, and its single points in four functionals and with spin–orbit coupling, in PySCF (9 atoms): 2,652 s on 8 vCPUs (AMD EPYC).", "ωB97X-D3(BJ) relaxations of an anion, with its vibrations, and its single points in four functionals and with spin–orbit coupling, in PySCF (9 atoms): 3,837 s on 8 vCPUs (AMD EPYC).", "ωB97X-D3(BJ) relaxations of a neutral species, with its vibrations, and its single points in four functionals and with spin–orbit coupling, and its ions at that structure, its Hartree–Fock orbitals and its dipole in small fields, in PySCF (4 atoms): 63 s on 4 vCPUs (AMD EPYC).", "ωB97X-D3(BJ) relaxations of a cation, with its vibrations, and its single points in four functionals and with spin–orbit coupling, in PySCF (4 atoms): 135 s on 4 vCPUs (AMD EPYC).", "ωB97X-D3(BJ) relaxations of an anion, with its vibrations, and its single points in four functionals and with spin–orbit coupling, in PySCF (4 atoms): 226 s on 4 vCPUs (AMD EPYC)."]}